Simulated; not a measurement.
{"formula": "K2Zn(NH2)4", "space_group": "P2_1/c", "property": "orbital make-up of the electronic states", "method": {"name": "r²SCAN, with Löwdin's projections of the states", "program": "our DFT code", "known_error": "In our tests on 61 crystals, our DFT code and VASP agreed within 0.05 eV on a centre and 1 point on a share nine times in ten, but another choice of orbitals often changes a share by 10 to 60% of itself, and typically moves a centre by 0.1 eV, or by 0.3 for an early metal's d and 0.7 for a metal's p."}, "notes": ["Our DFT code projects the states on free atoms' orbitals, made orthogonal by Löwdin's method, and our own script averages over energy, so counts and shares are approximate.", "A shell's centre is the mean energy of the middle 80% of its filled states, over all its element's atoms, and its marks are the means around their 10% and 90% points. Its count includes its share of the bonds, so a formally empty shell has one too.", "What a shell has below the lowest energy that is counted, as in the 2s bands of N, O and F, is left out, so its count can be short.", "In our tests against measurement (in arXiv:1505.05245 and arXiv:2007.11150), r²SCAN put the d states of Zn and Cd 1.6 to 3.2 eV too high.", "Energies are from the valence-band top, and states are counted down to −12 eV, or −17 for K 3p and Zn 3d. A shell may have gaps between its marks, so its centre is a mean and needn't be a level. Weight in a distant band can pull a mark far out, and the centre too.", "The shares of the highest filled and the lowest empty state are means over any states that are degenerate with them. Those within 0.3 eV can differ, since a flatter band nearby can outweigh that state.", "The remaining notes are on the crystal's structure and ground state.", "The gap in r²SCAN is typically 20 to 30% too narrow, by our tests."], "caution": "Some of these results are doubtful; see the notes after them.", "values": {"filled_shells": {"K 3p": {"electrons_per_atom": 6.0, "centre_eV": -12.91, "lower_mark_eV": -13.1, "upper_mark_eV": -12.7}, "Zn 3d": {"electrons_per_atom": 10.0, "centre_eV": -4.56, "lower_mark_eV": -5.3, "upper_mark_eV": -2.6}, "N 2p": {"electrons_per_atom": 4.5, "centre_eV": -3.08, "lower_mark_eV": -6.4, "upper_mark_eV": -0.3}, "H 1s": {"electrons_per_atom": 0.4, "centre_eV": -5.94, "lower_mark_eV": -6.7, "upper_mark_eV": -3.4}}, "shares_within_0.3_eV_of_the_valence_band_top_percent": {"N 2p": 87, "Zn 3d": 7, "the rest": 5}, "shares_within_0.3_eV_of_the_conduction_band_bottom_percent": {"H 1s": 14, "N 2p": 6, "the rest": 80}, "shares_of_the_highest_filled_state_percent": {"N 2p": 88, "Zn 3d": 8, "the rest": 4}, "shares_of_the_lowest_empty_state_percent": {"H 1s": 13, "N 2p": 3, "the rest": 84}}, "structure": {"cell": {"a": 7.395, "b": 6.81, "c": 13.212, "beta": 103.36}, "sites": [["K", "4e", 0.0917, 0.1391, 0.396], ["K", "4e", 0.4039, 0.6491, 0.0984], ["Zn", "4e", 0.1991, 0.2123, 0.1528], ["N", "4e", 0.0635, 0.7232, 0.4391], ["N", "4e", 0.2167, 0.0354, 0.7375], ["N", "4e", 0.2813, 0.5163, 0.7514], ["N", "4e", 0.3826, 0.2395, 0.0573], ["H", "4e", 0.0947, 0.5953, 0.4796], ["H", "4e", 0.1526, 0.7217, 0.3906], ["H", "4e", 0.2057, 0.643, 0.7422], ["H", "4e", 0.115, 0.018, 0.7774], ["H", "4e", 0.407, 0.5634, 0.742], ["H", "4e", 0.3817, 0.1051, 0.0226], ["H", "4e", 0.3344, 0.0158, 0.7944], ["H", "4e", 0.4884, 0.7451, 0.3938]], "relaxed_in": "r²SCAN", "starting_structure": "a calculated one from the Materials Project"}, "ground_state": {"method": "r²SCAN", "program": "our DFT code", "energy_above_hull_meV_per_atom": 0, "magnetic_order": "none"}, "notes_on_the_results": {"notes": ["The highest energy at which K 3p holds most of the states is −12.65 eV, and the next band begins 5.70 eV above that.", "The rest of the states lies in shells that aren't named, such as most elements' outer s, or in no orbital, as between the atoms. At the conduction-band bottom it is so large that the named shells are a poor description. Most metals' empty p shells aren't projected on, so their neighbours' counts and shares take in part of that weight."]}, "run_times": {"this_property": ["Our DFT code, r²SCAN single point with density of states (60 atoms, 48 k-points, 320-point k-mesh for the density of states): 2.0 min on 16 vCPUs (AMD EPYC)."]}}